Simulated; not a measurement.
{"formula": "Sr2CaF6", "space_group": "Immm", "property": "band gap", "method": {"name": "HSE06, without phonons or spin–orbit coupling, but for the values that name the coupling", "program": "dft"}, "notes": ["Coordinates of k are in the reciprocal axes of the conventional cell."], "structure": {"cell": {"a": 4.017, "b": 5.687, "c": 12.008}, "sites": [["Sr", "4i", 0, 0, 0.335], ["Ca", "2a", 0, 0, 0], ["F", "4h", 0, 0.2637, 0.5], ["F", "8l", 0, 0.243, 0.161]], "relaxed_in": "r²SCAN", "starting_structure": "a calculated one, made by putting other elements into a structure from the Materials Project or the Crystallography Open Database and relaxing it with the learned potential PET-OMat"}, "values": {"band_gap_eV": 9.07, "gap_type": "indirect", "valence_top_at": "zone-boundary point k = (0, 0, 1)", "conduction_bottom_at": "Γ", "least_direct_gap_eV": 9.15, "least_direct_gap_at": "Γ", "band_gap_with_spin_orbit_eV": 9.07}, "ground_state": {"method": "r²SCAN", "program": "dft", "energy_above_hull_meV_per_atom": 12, "band_gap_eV": 7.65, "magnetic_order": "none"}, "notes_on_the_results": {"notes": ["Spin–orbit coupling doesn't change the gap in r²SCAN on this structure, and so is taken not to change HSE06's."], "on_the_method": {"known_error": "In our tests on 19 halides to which it gave over 6 eV, HSE06 was 2 eV narrower than the measured gap on average."}}, "run_times": {"this_property": ["HSE06 single point with band energies (9 atoms, 48 k-points, bands at 3 k-points): 7 s on 16 vCPUs (AMD EPYC).", "r²SCAN+SOC single point with band energies (9 atoms, 64 k-points, with a search for the band edges over many further k-points): 14 s on 16 vCPUs (AMD EPYC).", "Together these used 5.6 vCPU-minutes.", "Of these, the runs added for a study of the band edges with spin–orbit coupling (methods run: r²SCAN+SOC) used 3.7 vCPU-minutes.", "A calculation may also rest on runs that weren't added for it."]}}